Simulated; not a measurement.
{"formula": "Y2Pd4AlGe3", "space_group": "P-4m2", "property": "orbital make-up of the electronic states", "method": {"name": "r²SCAN, with Löwdin's projections of the states", "program": "our DFT code", "known_error": "In our tests on 61 crystals, our DFT code and VASP agreed within 0.05 eV on a centre and 1 point on a share nine times in ten, but another choice of orbitals often changes a share by 10 to 60% of itself, and typically moves a centre by 0.1 eV, or by 0.3 for an early metal's d and 0.7 for a metal's p."}, "notes": ["Our DFT code projects the states on free atoms' orbitals, made orthogonal by Löwdin's method, and our own script averages over energy, so counts and shares are approximate.", "A shell's centre is the mean energy of the middle 80% of its filled states, over all its element's atoms, and its marks are the means around their 10% and 90% points. Its count includes its share of the bonds, so a formally empty shell has one too.", "Energies are from the Fermi level, and states are counted down to −12 eV, or −17 for Y 4d, Al 3p, Ge 4s and Ge 4p. A shell may have gaps between its marks, so its centre is a mean and needn't be a level. Weight in a distant band can pull a mark far out, and the centre too.", "Densities of states are of both spins, and are converged to about 5%, except beside narrow peaks and in dips. Those at the Fermi level are averaged over about 0.1 eV, so beside a steep edge they take in its tail.", "The rest of the states lies in shells that aren't named, such as most elements' outer s, or in no orbital, as between the atoms. Most metals' empty p shells aren't projected on, so their neighbours' counts and shares take in part of that weight.", "The d shell of Y is wide enough to take in part of the neighbours' states, so its weight in the filled states and at the Fermi level can be too high."], "values": {"filled_shells": {"Y 4d": {"electrons_per_atom": 2.0, "centre_eV": -2.41, "lower_mark_eV": -7.2, "upper_mark_eV": -0.3}, "Pd 4d": {"electrons_per_atom": 9.3, "centre_eV": -3.84, "lower_mark_eV": -5.4, "upper_mark_eV": -2.1}, "Al 3p": {"electrons_per_atom": 2.2, "centre_eV": -3.41, "lower_mark_eV": -8.6, "upper_mark_eV": -0.5}, "Ge 4s": {"electrons_per_atom": 1.4, "centre_eV": -9.25, "lower_mark_eV": -10.4, "upper_mark_eV": -3.4}, "Ge 4p": {"electrons_per_atom": 3.0, "centre_eV": -3.41, "lower_mark_eV": -5.8, "upper_mark_eV": -0.6}}, "states_at_the_fermi_level_per_eV_per_atom": 0.5, "mean_states_per_eV_per_atom_in_ranges_from_the_fermi_level": {"−1.5 to 0 eV": 0.51, "−0.3 to 0 eV": 0.47, "0 to 0.3 eV": 0.48, "0 to 1.5 eV": 0.37}, "shares_at_the_fermi_level_percent": {"Y 4d": 31, "Ge 4p": 28, "Pd 4d": 25, "Al 3p": 7, "Ge 4s": 2, "the rest": 7}, "states_at_the_fermi_level_per_eV_per_atom_of_its_element": {"Y 4d": 0.77, "Pd 4d": 0.31, "Al 3p": 0.37, "Ge 4s": 0.032, "Ge 4p": 0.46}}, "structure": {"cell": {"a": 4.172, "c": 10.445}, "sites": [["Y", "2g", 0, 0.5, 0.2471], ["Pd", "1a", 0, 0, 0], ["Pd", "1b", 0.5, 0.5, 0], ["Pd", "2g", 0, 0.5, 0.6333], ["Al", "1c", 0.5, 0.5, 0.5], ["Ge", "1d", 0, 0, 0.5], ["Ge", "2g", 0, 0.5, 0.8657]], "relaxed_in": "r²SCAN", "starting_structure": "a calculated one from the Alexandria database"}, "ground_state": {"method": "r²SCAN", "program": "our DFT code", "energy_above_hull_meV_per_atom": 52, "magnetic_order": "none"}, "notes_on_the_results": {"notes": ["Within 1.5 eV of the Fermi level the density of states, per eV and atom and averaged over about 0.1 eV, is highest (0.65) at −0.70 eV. Within 1.5 eV of the Fermi level it is lowest (0.29) at +0.85 eV."]}, "run_times": {"this_property": ["Our DFT code, r²SCAN single point with density of states (10 atoms, 324 k-points, 1,792-point k-mesh for the density of states): 18 s on 16 vCPUs (AMD EPYC)."]}}